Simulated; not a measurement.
{"material": "amorphous AlN on GaSb", "family": "amorphous insulators on silicon, germanium and other cubic channels", "design": {"channel": "GaSb", "host": "Al", "guest": null, "share": 0.1, "nitrogen": 1}, "what": "band alignment of amorphous AlN and GaSb(001), as the mean of 10 stacks", "method": "A stack is periodic, with two abrupt interfaces on GaSb(001), and has no native oxide, interlayer or hydrogen. No fixed charge is added. Both of the channel's faces end in Ga. The insulator has just enough extra anions to take the electrons of the faces' cut bonds. The insulator was melted and quenched between the faces by the learned potential PET-MAD, with every mass set to 25 u, under restraints that keep the channel whole, its back bonds free of anions, the anions apart and the film unpolarised. Then r²SCAN relaxed it for up to about eight steps at one k-point, with the channel's inner planes held, and lined up the two sides by the potentials at their atoms. The insulator's edges are medians over 6 cells of the glass alone, which PET-MAD quenched and r²SCAN relaxed. They are from PBE0 with 1/ε∞ of exact exchange, in one snapshot of PET-MAD's zero-point and 300 K vibrations. The channel's edges are HSE06's at r²SCAN's lattice, with the valence edge raised as spin–orbit coupling raises r²SCAN's. The code is our DFT code, but for the channel's lattice and spin–orbit shift and the glass's ε∞, which are VASP's. VASP is version 6.6.1, in our patched build r9 for the channel, and our patched build r10 for the permittivity. Stacks and cells of the glass are tested by their structures, with limits of our own, and those that fail are left out of the means. A stack fails if no chain of bonds leads through its insulator, if it holds a molecule of N₂, or if it partly crystallised. A cell of the glass fails for either of the last two reasons, and also counts as partly crystallised if neighbouring cations' bond-order vectors q₆ overlap by over 0.5 on average. One with a bond between two anions is also run in r²SCAN on 2×2×2 k-points, and fails unless it has a gap of at least 0.5 eV there. Any that fail several tests are counted under only one. The method's own check against measurements was made without these tests. PET-MAD gives forces in two ways, as the gradient of its energy and by a quicker direct prediction, which needn't agree with it. The glass alone was quenched with the gradient. The stacks, and the glasses in the method's own check against measurements, were quenched with the direct forces. On average, the middles of the stacks' films are 97% as dense as the glass. In 1 of the 10 stacks that count, the film has a bond between two anions. The optical permittivity is from r²SCAN in VASP.", "check_against_measurements": {"summary": "This method failed its check, against internal photoemission from one group on 12 channels and photoemission from seven groups on silicon. Between channels, a change in the insulator's conduction edge over the channel's valence edge was 0.68 eV off (root mean square), where 0.5 was allowed and predicting no change gives 0.70. A change of insulator was 0.69 eV off for electrons, against 0.64, and 0.87 for holes, against 0.92. Without silica, both were about twice as far off as predicting no change. Against internal photoemission, the conduction edges of insulators other than silica lay 0.5 eV too low on silicon, on average, and 0.5 eV too high on germanium. Barriers for holes were 0.7 eV too high on average, and Al₂O₃'s and HfO₂'s on silicon 0.9 to 2.3 eV too high. Nine of the alloy channels weren't compared, SiGe among them. The channel's gap, which the barrier for electrons subtracts, is unchecked, as are the density, the permittivity and the bonds.", "properties": {}}, "caveats": ["The potential feels no long-range field, and it sets where the ions near the interface end up, and so the interface's dipole. Melting eight pairs again in r²SCAN moved their mean barriers by up to 0.7 eV, and the standard errors leave that out.", "A stack has a gap if r²SCAN gives it over 0.3 eV at its one k-point. The others are averaged in, and the mean is unsound if they are the majority.", "By our own rule, a cell is partly crystallised if its cations' strongest Bragg peak is over half a perfect crystal's. Glassy ones have 0.15 to 0.4 of it, and some lie between.", "The hybrid's gaps of these glasses can miss those of real films by about 2 eV either way. Silica's is 9.9 eV against a measured 8.9 (Afanas'ev and Stesmans, 2000)."], "percent_of_stacks_with_a_gap": 50.0, "channel_gap_ev": 0.516, "values": {"electron_barrier_ev": null, "hole_barrier_ev": null, "insulator_gap_ev": 3.704, "density_g_cm3": 2.978, "optical_permittivity": 4.407}, "standard_errors_of_sampling": {"electron_barrier_ev": null, "hole_barrier_ev": null, "insulator_gap_ev": 0.093, "density_g_cm3": 0.036, "optical_permittivity": 0.029}, "standard_deviation_between_stacks_ev": null, "with_the_glass_edges_from": {"r2scan": {"electron_barrier_ev": null, "hole_barrier_ev": null}, "hse06": {"electron_barrier_ev": null, "hole_barrier_ev": null}, "dielectric_dependent_pbe0_at_rest": {"electron_barrier_ev": null, "hole_barrier_ev": null}}, "tests_of_the_structures": {"stacks": {"calculated": 10, "passed": 10}, "cells_of_the_glass": {"calculated": 6, "passed": 6}}, "definitions": "The barrier for holes is the channel's valence edge less the insulator's, and that for electrons is the insulator's conduction edge less the channel's. By our own rule, the glass's valence edge passes over one filled level for every 20 anions, which in oxides usually puts it 0.2 to 0.7 eV under the highest, and with nitrogen can put it further. Its conduction edge passes over up to as many empty levels that are spread over fewer than ten atoms.", "notes_on_the_results": {"why_null": "Values of electron_barrier_ev, hole_barrier_ev and standard_deviation_between_stacks_ev that aren't known to be sound are left out."}, "run_times": ["r²SCAN and HSE06 on the channel's crystal in our DFT code (8 atoms): 64 s on 16 vCPUs (AMD EPYC).", "melt and quench of the insulator on the channel with PET-MAD, 10 runs (316 atoms): 843 to 2,237 s each on 16 vCPUs (AMD EPYC, Intel Xeon).", "r²SCAN relaxation of the stack in our DFT code, 10 runs (316 atoms): 329 to 749 s each on 16 vCPUs (AMD EPYC, Intel Xeon).", "melt, quench and vibrations of the glass with PET-MAD, on its energy's gradient, 6 runs (142 atoms): 4,654 to 4,740 s each on 4 vCPUs (AMD EPYC).", "r²SCAN relaxation of the glass in our DFT code, 6 runs (142 atoms): 60 to 143 s each on 16 vCPUs (AMD EPYC, Intel Xeon).", "levels of the glass in our DFT code, once with HSE06 and twice with dielectric-dependent PBE0, 6 runs (142 atoms): 159 to 272 s each on 16 vCPUs (AMD EPYC, Intel Xeon)."]}